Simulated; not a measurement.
{"formula": "Ti3MnNi2Al3", "space_group": "P-62m", "property": "relaxed structure and formation energy", "method": {"name": "r²SCAN", "program": "dft", "known_error": "On magnetic metals in our tests, it missed measured formation enthalpies by 0.08 eV per atom and volumes by 2% on average. Its competing phases and elements may have used any of our builds. Put on one zero, their energies agreed within 0.13 meV per atom in nine of ten, but about one magnetic run in fifty ended in another state."}, "notes": ["A learned potential took the relaxation's first steps, and DFT finished it. No distortion of lower symmetry was looked for, except any that an order of spins or orbitals brings, so the crystal may be unstable against one.", "The hull is built from a list of measured and predicted phases of these elements, in the same method. Most of those were relaxed by a learned potential and then loosely by DFT, which in a few left the potential's cell as it was.", "In our tests the cohesive energies of 22 transition metals missed by 0.4 eV per atom on average, and a compound carries its elements' errors in proportion.", "The states at the Fermi level are averaged over about 0.1 eV.", "Our list of phases has no other structure of this formula, so none was compared."], "caution": "Some of these results are doubtful; see the notes after them.", "structure": {"cell": {"a": 7.096, "c": 2.883}, "sites": [["Ti", "3f", 0.2699, 0, 0], ["Mn", "1b", 0, 0, 0.5], ["Ni", "2c", "1/3", "2/3", 0], ["Al", "3g", 0.6167, 0, 0.5]], "relaxed_in": "r²SCAN", "before_relaxation": {"source": "a calculated one from the Alexandria database", "space_group": "P-62m", "cell": {"a": 7.138, "c": 2.9}, "sites": [["Ti", "3f", 0.2702, 0, 0], ["Mn", "1b", 0, 0, 0.5], ["Ni", "2c", "1/3", "2/3", 0], ["Al", "3g", 0.6177, 0, 0.5]]}}, "values": {"formation_energy_eV_per_atom": -0.385, "energy_above_hull_meV_per_atom": 129, "cohesive_energy_eV_per_atom": 4.54, "band_gap_eV": 0.0, "states_at_fermi_level_per_eV_per_atom": 0.68, "unenhanced_sommerfeld_coefficient_mJ_per_K2_per_mol_of_atoms": 1.61, "density_g_per_cm3": 5.24, "volume_Å3_per_atom": 13.97, "magnetic_order": "ferrimagnetic", "kind_of_order_is_decided_in_this_method": false, "net_moment_μB_per_formula_unit": 0.68, "dimensions_of_bonding": 3, "is_polar": false, "nearest_neighbours_Å": {"Ti–Mn": 2.4, "Ti–Ni": 2.62, "Ni–Al": 2.64}, "neighbours": {"Ti": "2 Mn at 2.40 Å, 2 Ni at 2.62 Å, 6 Al (4 at 2.82 and 2 at 2.85 Å) and 2 Ti at 2.88 Å [anticuboctahedron]", "Mn": "6 Ti at 2.40 Å, 3 Al at 2.72 Å and 2 Mn at 2.88 Å", "Ni": "3 Ti at 2.62 Å, 6 Al at 2.64 Å and 2 Ni at 2.88 Å", "Al": "4 Ni at 2.64 Å, 1 Mn at 2.72 Å, 6 Ti (4 at 2.82 and 2 at 2.85 Å) and 2 Al at 2.88 Å"}, "lowest_mixture_of_other_formulas": [{"formula": "Ti2MnAl", "space_group": "F-43m", "share_of_atoms": 0.387, "formation_energy_eV_per_atom": -0.368, "structure_is_from": "the Materials Project"}, {"formula": "Ni2TiAl", "space_group": "Fm-3m", "share_of_atoms": 0.314, "formation_energy_eV_per_atom": -0.636, "structure_is_from": "the Materials Project"}, {"formula": "Ti6Ni7Al16", "space_group": "Fm-3m", "share_of_atoms": 0.27, "formation_energy_eV_per_atom": -0.604, "structure_is_from": "the Materials Project"}, {"formula": "Ti3Mn8Al5", "space_group": "I4/mmm", "share_of_atoms": 0.029, "formation_energy_eV_per_atom": -0.321, "structure_is_from": "our own calculations"}], "energy_above_that_mixture_meV_per_atom": 129}, "notes_on_the_results": {"notes": ["The formation energy is relative to ω-Ti (lower in r²SCAN than its usual form), antiferromagnetic δ-Mn (lower in r²SCAN than its usual form), ferromagnetic fcc Ni and fcc Al.", "The magnetic order is undecided, since the lowest states are too close to rank with confidence. DFT often gives a metal weak moments that the real one lacks, so this one's may not be real."]}, "run_times": {"relaxation_and_ground_state": ["The learned potential PET-OMat, first guess at the structure, which DFT may not use (9 atoms): 7 s on 4 vCPUs (Intel Xeon).", "r²SCAN single point, 9 runs (9 atoms): from 9 s (504 k-points, light settings) to 45 s (833 k-points, spin-polarised) on 4 vCPUs (Intel Xeon), summing to 3.7 min.", "r²SCAN single point, 10 runs (spin-polarised, light settings): from 12 s (18 atoms, 252 k-points) to 73 s (18 atoms, 324 k-points) on 16 vCPUs (Intel Xeon), summing to 5.4 min.", "r²SCAN relaxation, 4 runs (9 atoms): from 16 s (351 k-points, spin-polarised, 5 steps) to 22 s (300 k-points, spin-polarised, 8 steps) on 16 vCPUs (Intel Xeon), summing to 71 s.", "r²SCAN single point, 4 runs (9 atoms, spin-polarised, light settings): from 1.7 min (378 k-points) to 4.8 min (648 k-points) on 4 vCPUs (Intel Xeon), summing to 12 min.", "r²SCAN single point with band energies (9 atoms, 833 k-points, bands at 186 k-points, spin-polarised): 32 s on 16 vCPUs (Intel Xeon).", "Together these used 3.0 vCPU-hours."]}}